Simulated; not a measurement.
{"formula": "BaPd2P3", "space_group": "P2_1/c", "property": "Bader charges", "method": {"name": "r²SCAN, with Bader's analysis of the density", "program": "our DFT code", "known_error": "In our tests on over 100 crystals, our DFT code's and VASP's mean charges of an element differed by 0.01 e in the median, and by about 0.3 e at most, in perchlorates, where our DFT code's match a calculation with all the electrons."}, "notes": ["Sites are numbered by element in the order of the structure's list, and are given only where an element's atoms differ by 0.05 e or more.", "A Bader charge is not an oxidation state: in a salt it's usually smaller, and in an alloy it also counts how the atoms share the space.", "Our own script averages the atoms' charges, and gives any maximum of the density on a bond between two like atoms of a non-metal or metalloid to those atoms."], "caution": "The crystal's structure or ground state is in some doubt; see the notes after the results.", "structure": {"cell": {"a": 8.591, "b": 5.792, "c": 11.474, "beta": 107.83}, "sites": [["Ba", "4e", 0.2414, 0.0655, 0.3521], ["Pd", "2a", 0, 0, 0], ["Pd", "2b", 0.5, 0, 0], ["Pd", "4e", 0.3358, 0.5265, 0.1643], ["P", "4e", 0.07, 0.1157, 0.5725], ["P", "4e", 0.2757, 0.6054, 0.5789], ["P", "4e", 0.4501, 0.1636, 0.1724]], "relaxed_in": "r²SCAN", "starting_structure": "a calculated one from the Open Quantum Materials Database"}, "values": {"mean_charges_e": {"Ba": 1.44, "Pd": -0.22, "P": -0.34}, "charges_of_unlike_sites_e": {"Pd1": -0.18, "Pd2": -0.22, "Pd3": -0.24, "P1": -0.47, "P2": -0.27, "P3": -0.27}, "mean_basin_volumes_Å3": {"Ba": 28.6, "Pd": 22.6, "P": 20.7}}, "ground_state": {"method": "r²SCAN", "program": "our DFT code", "energy_above_hull_meV_per_atom": 0, "magnetic_order": "none"}, "notes_on_the_results": {"notes": ["The remaining notes are on the crystal's structure and ground state.", "In r²SCAN, a gap as narrow as this crystal's is often half the real one, or less."]}, "run_times": {"this_property": ["Our DFT code, r²SCAN single point with Bader charges (24 atoms, 168 k-points): 36 s on 16 vCPUs (AMD EPYC)."]}}